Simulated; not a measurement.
{"formula": "Ni0.25Mg0.75Ta2O6", "space_group": "P4_2/mnm", "property": "random alloy", "of": {"alloy": "Ni1-xMgxTa2O6", "x": 0.75}, "method": {"name": "r²SCAN+U (U = 2.4 eV on Ni) on a special quasirandom cell of 108 atoms, at 0 K and without the entropy of mixing; the gap is HSE06's without spin–orbit coupling, from that cell's highest filled level to its lowest empty one", "program": "The DFT code, and icet 4.0 for the arrangement", "known_error": "In our tests on 44 magnetic insulators of 3d metals, HSE06 missed the measured gap, mostly an edge of absorption, by 0.7 eV on average, and was usually too wide."}, "notes": ["The gap is that of one small arrangement, whose outermost levels may lie on a few atoms, so it can differ in a larger cell.", "In our tests two codes' mixing energies differed by up to 1.3 meV per atom, which here would be 0.06 eV in the interaction parameter.", "r²SCAN+U can choose the wrong magnetic order for an end member, or give one to a crystal that really has none.", "The cell holds only 3 Ni atoms, so it is a rough stand-in for a random alloy.", "The distances are means over each shared site's 6 nearest atoms.", "The formation energy is relative to hcp Mg, Ni's fitted energy, bcc Ta and O₂'s fitted energy."], "values": {"band_gap_eV": 4.43, "mixing_energy_meV_per_atom": 0.0, "interaction_parameter_eV_per_shared_site": -0.001, "formation_energy_eV_per_atom": -3.124, "net_spin_moment_μB_per_atom": null, "mean_sizes_of_spin_moments_in_atomic_spheres_μB": {"Ni": 1.71}, "density_g_per_cm3": 7.96, "volume_Å3_per_atom": 11.38, "volume_above_vegards_law_percent": 0.0, "mean_nearest_neighbour_distances_Å": {"Ni–O": 2.09, "Mg–O": 2.09}}, "structure": {"cell": {"a": 4.726, "c": 9.171}, "sites": [[{"Ni": 0.25, "Mg": 0.75}, "2a", 0, 0, 0], ["Ta", "4e", 0, 0, 0.332], ["O", "4f", 0.3104, 0.3104, 0], ["O", "8j", 0.2975, 0.2975, 0.3247]], "relaxed_in": "r²SCAN+U", "starting_structure": "one between the relaxed NiTa2O6 and MgTa2O6, both begun in the structure of NiTa2O6, which is a measured one from the Crystallography Open Database"}, "ground_state": {"method": "r²SCAN+U", "program": "dft", "energy_above_hull_meV_per_atom": 4}, "notes_on_the_results": {"notes": ["Among measured and predicted phases the hull is of MgTa2O6 (Pbcn) and NiTa2O6 (P4_2/mnm), and lies 4 meV per atom below the end members in this structure, from which the mixing energy is taken.", "The cell's spins were started in the antiferromagnetic order that was found for NiTa2O6. No other start was tried, so a lower state may exist, and a real alloy's spins may be disordered. The mixing energy is taken from each end member's own lowest state, which for MgTa2O6 has no moments.", "The cell's net moment of 0.02 μB per atom doesn't count as a value, since it depends on how this one arrangement shares the atoms between the two directions of spin.", "The structure is the supercell's average, in NiTa2O6's symmetry, and the atoms lie up to 0.03 Å from its sites. A learned potential took the relaxation's first steps, and DFT finished it.", "The MgTa₂O₆ on the hull lies 6 meV per atom below a measured form, which is in space group P4_2/mnm (COD 2002433)."]}, "run_times": {"this_property": ["r²SCAN+U single point, 9 runs: from 7 s (18 atoms, 75 k-points, light settings) to 1.9 min (18 atoms, 192 k-points, spin-polarised) on 4 vCPUs, summing to 4.7 min.", "r²SCAN+U single point (36 atoms, 32 k-points, spin-polarised, light settings): 9 s on 16 vCPUs (AMD EPYC).", "r²SCAN+U single point (36 atoms, 96 k-points, spin-polarised): 4 s on one H100 GPU.", "r²SCAN+U relaxation (18 atoms, 75 k-points, spin-polarised, 5 steps): 24 s on 4 vCPUs (Intel Xeon Platinum 8259CL).", "r²SCAN+U single point with band energies, 2 runs (36 atoms, 96 k-points, spin-polarised): 5 s (bands at 15 k-points) and 6 s (bands at 54 k-points) on one H100 GPU.", "r²SCAN+U single point with band energies (36 atoms, 24 k-points, bands at 13 k-points, spin-polarised): 29 s on 16 vCPUs (AMD EPYC).", "r²SCAN+U+SOC single point with band energies (36 atoms, 24 k-points, bands at 13 k-points): 19 s on one H100 GPU.", "The learned potential PET-MAD, first guess at the structure, which DFT may not use (18 atoms): 14 s on 4 vCPUs (AMD EPYC).", "r²SCAN single point, 2 runs (18 atoms): 10 s (75 k-points, spin-polarised) and 14 s (192 k-points) on 4 vCPUs (AMD EPYC).", "r²SCAN relaxation (18 atoms, 75 k-points, 6 steps): 13 s on 4 vCPUs (AMD EPYC).", "r²SCAN single point with band energies (18 atoms, 192 k-points, bands at 59 k-points): 8 s on 16 vCPUs (AMD EPYC).", "r²SCAN single point with band energies, 2 runs (18 atoms, 192 k-points): 12 s (bands at 10 k-points) and 12 s (bands at 7 k-points) on 4 vCPUs (AMD EPYC).", "The learned potential PET-OMat, relaxations of the shaken end members, with the choice of their supercell (108 atoms): 64 s on 4 vCPUs (AMD EPYC).", "icet and the learned potential PET-OMat, search for a special quasirandom structure, and its relaxation to start DFT from (108 atoms): 53 s on 4 vCPUs (AMD EPYC).", "r²SCAN+U relaxation (108 atoms, 12 k-points, spin-polarised, 5 steps): 3.3 min on 16 vCPUs (AMD EPYC).", "r²SCAN+U single point (108 atoms, 45 k-points, spin-polarised): 5.5 min on 16 vCPUs (AMD EPYC).", "r²SCAN+U single point with band energies, 3 runs (108 atoms, 45 k-points, spin-polarised): from 9.9 min (bands at 44 k-points) to 13 min (bands at 15 k-points) on 16 vCPUs (AMD EPYC), summing to 32 min.", "HSE06 single point with band energies (108 atoms, 8 k-points, bands at 2 k-points, spin-polarised): 7.2 min on 32 vCPUs (AMD EPYC).", "Together these used 16 vCPU-hours and 34 s of an H100.", "Of these, the runs added for a random alloy's supercell (methods run: r²SCAN+U, a learned potential, r²SCAN, HSE06) used 15 vCPU-hours and 15 s of an H100.", "A calculation may also rest on runs that weren't added for it.", "Its runs, timed or not, include those on its pure end members."]}}